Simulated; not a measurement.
{"property": "binding of a point defect to a dislocation", "host": "AlSb", "host_structure": "zinc-blende", "dislocation": "30° Shockley partial", "burgers_vector": "1/6⟨112⟩, 2.52 Å long", "line": "⟨110⟩", "glide_plane": "{111}", "core": "Al core", "form": "glide set, with its core atoms paired along the line", "defect": "N in place of Sb", "series": ["Substitutes for Sb, and its vacancy, at the 30° Shockley partial (Al core) in AlSb, by defect", "N in place of Sb at the dislocations of AlSb, by dislocation"], "definition": "The defect's energy in the perfect crystal less that at its best place found at the core, each over the same cell without it, so that a positive value means attraction. The defect is defined by the atoms added and removed, and may take any shape. The main value has the Fermi level at the middle of each method's own gap, and on each side the charge that HSE06 makes stable there, among those found. The cores' own bands keep their filling.", "cell": "A periodic cell of 576 atoms, 17.5 Å long along the line, has two straight dislocations of opposite sign, joined by a ribbon of intrinsic stacking fault. Each lies 21 Å from the nearest other, and the cell was strained to cancel its mean stress, except along the line. The two cores are chemically unlike, and can carry opposite charges, which shifts each one's electrostatic potential. One dislocation takes the defect.", "method": "Plane-wave PAW DFT in our DFT code, at 0 K, with no vibrations or spin–orbit coupling. Every run has a cutoff of 330 eV (the middle of its fade, and below the program's default for many elements), with our DFT code's larger frozen core for Sb, and Gaussian smearing of 0.01 eV. r²SCAN relaxed the structures, at its own lattice. The values in HSE06 and a dielectric-dependent r²SCAN hybrid (9.7% exact exchange, which is 1/ε∞ in r²SCAN) are single points on those. Each supercell's energy follows our DFT code's search for lower electronic states, magnetic ones included. The reference is a perfect supercell of 576 atoms with the same length along the line. Forces are under 0.02 eV/Å, at the k-point (¼, ¼, ¼). Charged cells have Kumagai and Oba's correction, with r²SCAN's static permittivity (a mean of 11.6), and the two cells are aligned by the potential at the atoms farthest from the cores. A charge counts only where our own test finds its carriers bound to the defect, and not spread through the cell or along a core. A carrier that only a hybrid's own relaxation would trap is missed.", "search": "At the core the learned potential PET-MAD made 68 relaxations, from unlike sites and from random leaps. At each charge of the main search another learned potential relaxed 48 starts. DFT relaxed 24 structures: the lowest of those and some sites picked for their strain or bonding, and at other charges its own lowest and some with a bond opened. The perfect crystal was searched likewise, with 13 in DFT.", "known_errors": "This kind of calculation missed its small check against measurements. In Si, r²SCAN binds neutral O 44% and neutral B 90% more strongly than measured, and neutral Au 53% more weakly, though measurements average over sites. A weaker check of sites, mostly against images of nitride alloys, passed with 9 of 10: in eight cases in GaN, AlN and diamond (four from one experiment) r²SCAN puts the solute on the observed side of the core, as its size alone would, and in GaN it picks the dislocation that gathers more Al, but not the one that gathers more Mg. Binding energies in other hosts, and the charge levels, are unchecked. In 15 repeats, a cell with 1.8 times the atoms changed r²SCAN's binding by 0.025 eV (3%) on average, and by up to 0.08 eV (20%) for a charged dopant in GaAs. In 5, a longer line changed it by 0.016 eV (1%) on average. In 29 random cases, two searches from different seeds, one twice as wide and neither with exchanges of atoms, gave main values within 0.05 eV in 25. For a vacancy and an interstitial in SiC they differed by 0.6 and 0.7 eV (19 and 66%). In 6 cases the energy at some charge differed by over 0.1 eV, so the other charges and the levels are less sure. On 67 bindings in 14 semiconductors, r²SCAN in VASP differed by 0.024 eV (2%) on average, and at most by 0.18 eV (43%), for Cu in InP. That leaves out five in which VASP ended in another spin state, and those in which it gave no value. In 58 tests of r²SCAN, PBEsol and RPBE on small cells, these settings gave forces within 0.5% of those at 600 eV with the default cores.", "charge": {"at_the_core": 0, "in_the_perfect_crystal": 0}, "binding_energy_eV": {"r²SCAN": 0.7, "HSE06": 0.73, "dielectric-dependent r²SCAN hybrid": 0.73}, "by_charge": {"+2": {"r²SCAN at the core": "4 Al at 1.92–2.06 Å, 0.0 μB", "r²SCAN in the perfect crystal": "leaves holes in a band"}, "+1": {"r²SCAN at the core": "4 Al at 1.98–2.03 Å, 1.0 μB, and metastable, as freeing carriers to a band gains 0.16 eV", "r²SCAN in the perfect crystal": "not calculated"}, "0": {"r²SCAN at the core": "4 Al at 1.98–2.04 Å, 0.0 μB", "r²SCAN in the perfect crystal": "4 Al at 2.04–2.05 Å, 0.0 μB", "binding_eV": {"r²SCAN": 0.7, "HSE06": 0.73}}, "−1": {"r²SCAN at the core": "changes the other dislocation's bonds, probably by passing carriers to it", "r²SCAN in the perfect crystal": "4 Al at 2.02 Å, 1.0 μB"}, "−2": {"r²SCAN at the core": "changes the other dislocation's bonds, probably by passing carriers to it", "r²SCAN in the perfect crystal": "3 Al at 1.83–1.85 Å, 0.0 μB"}}, "charge_levels": {"about": "Transitions between the charges that count, in eV above the perfect crystal's valence edge, so with no shallow, hydrogen-like ones. HSE06 has only the charges that r²SCAN makes stable, or nearly so, in or near its gap, at the core or in the crystal. The core's are given only within the window in which the clean core stays neutral, as judged by the clean array's bands and by opening a bond to trap two carriers.", "r²SCAN": {"crystal's_gap": 1.52, "in_the_perfect_crystal": {"0/−2": 1.18}, "window": [0.14, 1.0], "at_the_core": "none found", "binding_eV_with_the_Fermi_level_at_the_window's_ends": [0.7, 0.7]}, "HSE06": {"crystal's_gap": 1.79, "in_the_perfect_crystal": {"0/−2": 1.38}, "window": [0.28, 1.35], "at_the_core": {"+2/0": 0.32}, "binding_eV_with_the_Fermi_level_at_the_window's_ends": [0.81, 0.73]}}, "by_place": {"about": "r²SCAN's binding at each unlike place that it relaxed, with the charge 0 there and in the perfect crystal.", "columns": ["x from the core's middle (Å)", "y", "the clean site's volume (% over the crystal's)", "nearest atoms", "binding (eV)"], "rows": [[0.1, 3.2, -0.2, "4 Al at 1.98–2.04 Å", 0.7], [0.1, 3.1, 0.3, "4 Al at 1.98–2.05 Å", 0.67], [-1.2, 6.6, -2.4, "4 Al at 2.01–2.04 Å", 0.55], [2.4, -0.6, 0.7, "4 Al at 2.01–2.03 Å", 0.35], [0.5, 3.2, -0.2, "3 Al at 1.81–1.82 Å", 0.13], [9.6, -11.4, 0.0, "4 Al at 2.04–2.05 Å", -0.01, "between the dislocations"], [-0.2, -4.4, 3.7, "3 Al at 1.86–1.88 Å", -0.12], [0.2, 3.3, -0.2, "4 Al at 1.93–2.08 Å", -0.29], [2.3, -0.6, 9.5, "4 Al at 2.02–2.11 Å", -0.48]]}, "structures_in_r²SCAN": {"about": "Of the main states. Atoms are given in Å from the guest, with z along the line, and at the core y normal to {111}. The crystal's nearest neighbours are 2.68 Å apart. A Löwdin charge depends on its basis, and suits only a comparison of the two places.", "clean_core": {"period_ang": 8.74, "in_8.74_ang_of_line": {"rings_of_3_4_5_or_7_atoms": {"5": 3}, "atoms_without_their_four_usual_neighbours": {"Al bonded to 1 Al and 3 Sb": 2}}, "shortest_and_longest_bonds_ang": {"Al–Sb": [2.63, 2.77], "Al–Al": [2.62, 2.62]}, "least_and_greatest_bond_angle_deg": [86, 129]}, "at_the_core": {"ang_from_the_core's_middle": 3.2, "side": "the extra half-plane's (compressed)", "clean_site's_Voronoi_volume_percent_over_the_crystal's": -0.2, "clean_site's_neighbours": {"Al": 4}, "nearest_atoms": "4 Al at 1.98–2.04 Å", "ang_off_its_site": 0.1, "host_atoms_that_moved_over_0.3_bonds": 0, "Lowdin_charge_e": -0.94, "moment_added_to_the_cell_muB": 0.0, "atoms": ["N 0.00 0.00 0.00", "Al -0.92 0.54 -1.67", "Al 1.89 0.59 -0.18", "Al -0.92 0.65 1.69", "Al -0.01 -1.97 0.56", "Sb 3.52 -0.20 1.82", "Al 0.03 -2.39 3.21", "Sb -3.51 -0.19 -1.97", "Sb -1.21 3.33 2.02", "Sb 2.42 3.27 -0.21", "Sb -1.18 3.24 -2.17", "Sb 2.00 -3.56 -0.56", "Sb -3.49 -0.20 2.21", "Sb 0.01 0.06 4.18", "Sb -2.17 -3.62 0.20", "Sb 3.52 -0.16 -2.35", "Sb 0.01 -0.12 -4.24"]}, "in_the_perfect_crystal": {"nearest_atoms": "4 Al at 2.04–2.05 Å", "ang_off_its_site": 0.0, "host_atoms_that_moved_over_0.3_bonds": 0, "Lowdin_charge_e": -0.92, "moment_added_to_the_cell_muB": 0.0, "relaxation_volume_from_the_cell's_pressure_ang3": -57.9, "atoms": ["N 0.00 0.00 0.00", "Al 0.00 -2.04 0.00", "Al 1.92 0.68 0.00", "Al -0.96 0.68 1.67", "Al -0.96 0.68 -1.67", "Sb 1.20 -3.40 2.08", "Sb 1.20 -3.40 -2.08", "Sb 3.61 0.01 -2.08", "Sb 3.61 0.01 2.08", "Sb -3.60 0.00 2.09", "Sb -1.20 3.40 2.09", "Sb 2.41 3.40 0.00", "Sb -2.40 -3.41 0.00", "Sb -3.60 0.00 -2.09", "Sb -1.20 3.40 -2.09", "Sb -0.01 0.01 4.19", "Sb -0.01 0.01 -4.19"]}}, "run_times": ["r²SCAN relaxation of the host alone in the dipole's cell, with a search for lower electronic states, in our DFT code (576 atoms): 37 s on one H100.", "a search of a defect's sites and shapes, with the learned potential PET-MAD, 2 runs (576 atoms): 182 to 183 s each on 16 vCPUs (AMD EPYC, Intel Xeon).", "r²SCAN relaxation of the defect in the dipole's cell, with a search for lower electronic states, in our DFT code, 24 runs (576 atoms): 37 to 227 s each on one H100.", "relaxations with a learned potential, and not DFT, 9 runs (576 atoms): 4 to 17 s each on one shared H100.", "r²SCAN relaxation of the host after the guest has left, in the dipole's cell, with a search for lower electronic states, in our DFT code, 4 runs (576 atoms): 37 to 53 s each on one H100.", "HSE06 single point of the defect in the dipole's cell, with a search for lower electronic states, in our DFT code, 3 runs (576 atoms): 68 to 75 s each on one H100.", "HSE06 single point of the host alone in the dipole's cell, with a search for lower electronic states, in our DFT code (576 atoms): 66 s on one H100.", "r²SCAN relaxation of carriers that the clean core traps, in the dipole's cell, with a search for lower electronic states, in our DFT code, 2 runs (576 atoms): 34 to 206 s each on one H100.", "HSE06 single point of carriers that the clean core traps, in the dipole's cell, with a search for lower electronic states, in our DFT code (576 atoms): 61 s on one H100.", "dielectric-dependent r²SCAN hybrid single point of the defect in the dipole's cell, with a search for lower electronic states, in our DFT code (576 atoms): 100 s on one H100.", "dielectric-dependent r²SCAN hybrid single point of the host alone in the dipole's cell, with a search for lower electronic states, in our DFT code (576 atoms): 89 s on one H100.", "r²SCAN relaxation of the host alone in the perfect supercell, with a search for lower electronic states, in our DFT code (576 atoms): 31 s on one H100.", "r²SCAN relaxation of the defect in the perfect supercell, with a search for lower electronic states, in our DFT code, 13 runs (576 atoms): 35 to 84 s each on one H100.", "HSE06 single point of the defect in the perfect supercell, with a search for lower electronic states, in our DFT code, 3 runs (576 atoms): 67 to 72 s each on one H100.", "HSE06 single point of the host alone in the perfect supercell, with a search for lower electronic states, in our DFT code (576 atoms): 67 s on one H100.", "dielectric-dependent r²SCAN hybrid single point of the defect in the perfect supercell, with a search for lower electronic states, in our DFT code (576 atoms): 96 s on one H100.", "dielectric-dependent r²SCAN hybrid single point of the host alone in the perfect supercell, with a search for lower electronic states, in our DFT code (576 atoms): 93 s on one H100."]}